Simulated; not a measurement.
{"material": "amorphous SiO₂/largely crystalline HfO₂ with an oxide layer of 50% Mo and 50% Ti", "family": "dipole layers between amorphous silica and largely crystalline hafnia", "design": {"dopant": "Mo", "codopant": "Ti", "share": 50}, "added_cations_1e14_per_cm2": {"Mo": 3.63, "Ti": 3.63}, "method": "Learned potentials made this structure. NEP89 quenched the two films, and PET-MAD relaxed them, and then, with every mass set to 25 u, melted the middle of the stack at 5000 K, held it at 3200 K for 4.5 ps, cooled it to 1400 K in 9 ps and then to 100 K, and relaxed it. r²SCAN at 500 eV (PAW, Γ point, dipole correction) then relaxed it for up to 12 steps, towards 0.12 eV/Å. Atoms tagged 0 stayed where the potentials put them, and those tagged 2 moved as one body. The undoped stacks' and crystalline oxides' values were calculated beforehand in the DFT code, with the same PAW files. A threshold shift is the vacuum step of a blank, which is the same stack with a layer of HfO₂, less this stack's.", "check_against_measurements": "This method missed its check: for six elements, differences between mean shifts were 0.32 V off, where 0.25 was allowed and predicting no change gives 0.44. That supports a large change's direction, and not its size. The other quantities are unchecked. No measured shift was compared for Mo. Measured with Ti alone, in other stacks: about +0.25 V for 1 nm of its oxide (Maeng et al., Applied Physics Letters 96, 082905, 2010).", "limits": "There is no silicon channel, gate metal or fixed charge, and the layer was put at the interface by hand. The potentials have no explicit long-range electrostatics. PET-MAD's energies favour large dipoles more than r²SCAN's do, so it probably exaggerates differences between layers. The slab's free faces can set its gap. The melt's height is fixed by an assumed volume for each oxide, which the added thickness mostly repeats.", "note": "This is one small glass. Its step scatters from glass to glass by 0.6 to 1.2 V, depending on the layer, so only the mean of many is a prediction. A state's shares are as the DFT code divides it among the atoms, and another division would give other shares.", "zero_of_the_shifts": "The blank only adds HfO₂ to HfO₂, which should shift nothing, yet its vacuum step lies 0.26 ± 0.05 V from that of the stack with no layer, for an unknown cause. So the zero of these shifts is unsure by about that much, and those from the blank were mostly more negative than the measured ones.", "threshold_shift_of_all_cells_V": {"mean": -0.268, "standard_error": 0.067, "cells": 127, "mean_from_the_stack_with_no_layer": -0.002}, "r2SCAN": {"vacuum_step_hafnia_less_silica_eV": -1.281, "slab_gap_eV": 2.275, "highest_filled_state_shares": {"O": 0.95, "Si": 0.0, "Hf": 0.05, "Mo": 0.0, "Ti": 0.0}, "lowest_empty_state_shares": {"O": 0.38, "Si": 0.01, "Hf": 0.03, "Mo": 0.58, "Ti": 0.0}, "threshold_shift_V": -0.268, "largest_force_left_eV_per_angstrom": 0.115, "dopants": {"Mo": {"effective_coordination_number": 4.18, "oxygen_bond_angstrom": 1.807, "share_of_its_oxygens_on_Si": 0.19, "share_of_its_oxygens_on_Hf": 0.38}, "Ti": {"effective_coordination_number": 4.26, "oxygen_bond_angstrom": 1.863, "share_of_its_oxygens_on_Si": 0.42, "share_of_its_oxygens_on_Hf": 0.47}}, "Si_O_Si_bridges": 41, "oxygens_on_one_Si": 14, "O_O_bonds": 0}, "structure_from_the_learned_potentials": {"cell_angstrom": [10.5, 10.5, 30.0], "elements": "O O Si O O O O O O O Si O O O Si Si O O Si Si O O Si Si O O Si O Si Si O Si Si Si Si Si O Si Si O Si O Si O O O O O Si O O O O O O Si O O O O O O O Si O O Si O O O O O Hf O O Hf O O O O O Hf Hf Hf O Hf O O O O Hf O O O Hf O O Hf Hf O O O O O O O Hf O O O Hf Hf Hf O O O O O O O O Hf O O O Hf Hf Hf O Hf O Hf O O Hf O O O O Hf Hf Hf O O Mo Ti O Ti O O O O Mo O O O Mo O O Ti O O O Mo Ti O O O O O O O", "tags": "0101110100101101000010010111110001110000000001010000111101111101111110002112122122111122222122111122112112122111211221212211211212222112112212211111111111111111111111111111", "positions_angstrom": [[8.918, 8.432, 8.443], [3.767, 8.949, 12.224], [9.775, 1.052, 7.209], [9.618, 8.444, 10.984], [9.226, 6.257, 9.904], [5.398, 0.24, 11.065], [4.837, 8.443, 8.041], [2.71, 7.526, 14.439], [6.283, 1.078, 8.656], [0.777, 1.049, 6.622], [5.996, 6.741, 11.099], [5.702, 6.305, 5.612], [0.911, 10.243, 10.651], [4.779, 6.909, 10.035], [7.134, 6.383, 6.484], [0.137, 9.352, 11.766], [3.78, 4.45, 5.357], [2.109, 9.531, 5.497], [1.842, 8.138, 6.338], [5.511, 2.351, 8.011], [1.758, 6.845, 17.152], [2.535, 3.349, 7.311], [4.111, 5.93, 6.008], [8.965, 1.091, 12.078], [6.579, 3.515, 7.788], [1.917, 10.172, 14.638], [0.468, 1.186, 10.046], [6.394, 4.097, 13.117], [1.48, 8.654, 14.35], [8.676, 7.748, 9.911], [4.159, 5.885, 7.632], [8.142, 3.76, 7.51], [2.794, 3.078, 8.88], [1.143, 3.298, 15.474], [2.023, 4.72, 11.173], [9.409, 4.733, 10.331], [8.94, 2.442, 6.909], [2.239, 0.499, 6.195], [9.228, 8.556, 6.852], [8.087, 7.658, 6.083], [5.133, 6.892, 8.475], [8.111, 5.044, 6.485], [3.501, 2.99, 6.046], [4.367, 2.756, 9.08], [4.866, 2.257, 6.536], [10.126, 1.925, 11.248], [2.849, 6.98, 5.689], [6.449, 2.63, 10.883], [3.508, 9.333, 8.37], [3.264, 0.193, 7.476], [6.653, 6.576, 8.027], [2.259, 8.384, 7.907], [7.178, 7.754, 10.61], [0.43, 4.584, 10.851], [2.374, 4.338, 15.591], [3.88, 10.27, 11.309], [0.204, 7.961, 6.395], [2.652, 4.459, 9.708], [7.95, 0.571, 10.883], [8.565, 4.153, 11.604], [5.308, 6.829, 12.569], [9.784, 10.347, 12.699], [8.663, 4.085, 9.021], [6.526, 1.102, 10.326], [3.378, 9.805, 9.865], [8.136, 1.653, 13.36], [6.97, 3.962, 11.589], [1.753, 2.01, 9.521], [2.474, 6.177, 11.745], [9.102, 10.183, 6.6], [2.8, 1.732, 5.264], [9.939, 0.973, 8.829], [10.262, 7.978, 24.309], [5.271, 7.808, 20.937], [6.754, 10.446, 18.983], [6.762, 2.73, 24.312], [1.249, 2.077, 16.613], [1.515, 4.023, 24.684], [3.262, 1.255, 22.922], [4.963, 4.927, 20.9], [10.26, 9.229, 22.726], [3.262, 2.729, 24.31], [3.4, 8.89, 20.619], [8.556, 6.655, 19.03], [0.082, 7.971, 19.124], [3.307, 5.698, 16.719], [8.512, 1.584, 24.736], [3.262, 6.506, 22.924], [6.763, 6.505, 22.924], [8.51, 9.273, 24.684], [8.512, 5.392, 23.211], [8.374, 10.494, 21.116], [10.263, 6.507, 22.92], [1.511, 1.582, 24.734], [10.162, 9.415, 20.495], [9.695, 4.941, 18.778], [5.02, 10.444, 21.096], [10.245, 4.178, 20.628], [3.262, 7.979, 24.311], [5.012, 1.583, 24.735], [8.478, 9.843, 14.888], [9.194, 7.444, 17.136], [10.261, 1.256, 22.923], [3.362, 1.721, 14.879], [4.981, 4.992, 15.573], [5.012, 6.833, 24.736], [6.933, 4.003, 20.57], [6.761, 9.228, 22.727], [10.261, 3.98, 22.729], [8.531, 7.987, 20.565], [6.797, 9.104, 20.589], [5.629, 8.974, 17.379], [6.763, 7.978, 24.311], [1.475, 5.127, 21.138], [5.917, 0.016, 13.802], [5.008, 4.023, 24.684], [8.508, 4.025, 24.686], [6.419, 5.222, 10.791], [6.762, 1.256, 22.924], [6.342, 2.39, 19.593], [8.514, 6.832, 24.736], [5.012, 0.142, 23.211], [6.869, 5.38, 19.106], [1.587, 9.896, 20.954], [3.262, 3.979, 22.726], [3.029, 4.09, 20.312], [4.828, 1.091, 19.362], [1.511, 0.143, 23.208], [3.58, 2.256, 20.294], [5.012, 5.393, 23.211], [5.011, 9.273, 24.684], [8.51, 0.144, 23.211], [6.762, 3.978, 22.728], [6.899, 8.003, 15.945], [5.016, 6.494, 19.372], [1.51, 9.273, 24.682], [4.646, 7.144, 17.402], [8.545, 5.317, 21.078], [3.262, 9.227, 22.727], [10.262, 2.729, 24.312], [10.303, 3.107, 17.786], [1.511, 5.393, 23.211], [1.511, 6.832, 24.736], [8.721, 2.756, 20.472], [7.098, 0.669, 14.775], [2.524, 2.136, 13.273], [1.053, 8.487, 12.777], [8.243, 1.237, 19.337], [1.082, 3.229, 19.421], [7.735, 4.972, 15.613], [6.707, 7.856, 18.791], [3.131, 7.139, 19.876], [8.587, 8.053, 15.393], [8.593, 2.168, 17.814], [9.811, 0.31, 19.118], [1.651, 9.813, 17.223], [2.834, 0.443, 16.261], [3.744, 1.31, 17.576], [2.642, 3.649, 12.248], [0.664, 8.177, 17.361], [6.513, 2.446, 15.39], [0.933, 2.595, 14.023], [10.335, 4.049, 16.073], [6.413, 4.186, 14.947], [3.505, 7.284, 12.745], [2.993, 0.907, 12.022], [6.549, 0.078, 16.375], [3.672, 4.865, 18.508], [4.094, 9.708, 16.104], [0.238, 8.303, 15.38], [8.623, 7.077, 14.03], [4.28, 9.56, 18.865]]}, "structure_after_r2SCAN": {"cell_angstrom": [10.5, 10.5, 30.0], "elements": "O O Si O O O O O O O Si O O O Si Si O O Si Si O O Si Si O O Si O Si Si O Si Si Si Si Si O Si Si O Si O Si O O O O O Si O O O O O O Si O O O O O O O Si O O Si O O O O O Hf O O Hf O O O O O Hf Hf Hf O Hf O O O O Hf O O O Hf O O Hf Hf O O O O O O O Hf O O O Hf Hf Hf O O O O O O O O Hf O O O Hf Hf Hf O Hf O Hf O O Hf O O O O Hf Hf Hf O O Mo Ti O Ti O O O O Mo O O O Mo O O Ti O O O Mo Ti O O O O O O O", "tags": "0101110100101101000010010111110001110000000001010000111101111101111110002112122122111122222122111122112112122111211221212211211212222112112212211111111111111111111111111111", "positions_angstrom": [[8.918, 8.432, 8.443], [3.789, 9.008, 12.258], [9.775, 1.052, 7.209], [9.587, 8.47, 10.98], [9.199, 6.272, 9.907], [5.432, 0.219, 11.039], [4.837, 8.443, 8.041], [2.691, 7.588, 14.425], [6.283, 1.078, 8.656], [0.777, 1.049, 6.622], [5.987, 6.764, 11.088], [5.702, 6.305, 5.612], [0.914, 10.248, 10.625], [4.765, 6.908, 10.033], [7.134, 6.383, 6.484], [0.124, 9.374, 11.735], [3.78, 4.45, 5.357], [2.109, 9.531, 5.497], [1.842, 8.138, 6.338], [5.511, 2.351, 8.011], [1.649, 6.931, 17.062], [2.535, 3.349, 7.311], [4.111, 5.93, 6.008], [9.01, 1.154, 12.073], [6.579, 3.515, 7.788], [1.903, 10.267, 14.514], [0.481, 1.191, 10.03], [6.376, 4.129, 13.067], [1.47, 8.734, 14.283], [8.657, 7.763, 9.909], [4.159, 5.885, 7.632], [8.142, 3.76, 7.51], [2.794, 3.078, 8.88], [1.082, 3.395, 15.342], [2.029, 4.78, 11.136], [9.41, 4.751, 10.322], [8.94, 2.442, 6.909], [2.239, 0.499, 6.195], [9.228, 8.556, 6.852], [8.087, 7.658, 6.083], [5.133, 6.892, 8.475], [8.111, 5.044, 6.485], [3.501, 2.99, 6.046], [4.367, 2.756, 9.08], [4.866, 2.257, 6.536], [10.178, 1.958, 11.234], [2.849, 6.98, 5.689], [6.417, 2.652, 10.864], [3.508, 9.333, 8.37], [3.264, 0.193, 7.476], [6.653, 6.576, 8.027], [2.259, 8.384, 7.907], [7.154, 7.788, 10.59], [0.432, 4.631, 10.847], [2.28, 4.473, 15.472], [3.903, 10.294, 11.291], [0.204, 7.961, 6.395], [2.635, 4.478, 9.672], [7.974, 0.641, 10.896], [8.565, 4.152, 11.587], [5.303, 6.848, 12.563], [9.792, 10.378, 12.68], [8.663, 4.085, 9.021], [6.539, 1.12, 10.321], [3.38, 9.778, 9.872], [8.236, 1.789, 13.348], [6.968, 3.982, 11.545], [1.767, 2.003, 9.505], [2.476, 6.244, 11.699], [9.102, 10.183, 6.6], [2.8, 1.732, 5.264], [9.939, 0.973, 8.829], [10.202, 8.121, 24.154], [5.2, 7.952, 20.791], [6.7, 10.583, 18.842], [6.702, 2.874, 24.156], [1.209, 2.192, 16.495], [1.455, 4.167, 24.528], [3.202, 1.398, 22.767], [4.907, 5.072, 20.741], [10.2, 9.373, 22.57], [3.202, 2.872, 24.154], [3.338, 9.034, 20.472], [8.468, 6.791, 18.884], [0.079, 8.123, 19.028], [3.225, 5.854, 16.572], [8.452, 1.728, 24.581], [3.202, 6.649, 22.769], [6.703, 6.648, 22.768], [8.45, 9.417, 24.528], [8.452, 5.536, 23.056], [8.31, 10.648, 20.959], [10.203, 6.651, 22.765], [1.451, 1.726, 24.579], [10.111, 9.572, 20.348], [9.629, 5.079, 18.602], [4.961, 10.593, 20.944], [10.193, 4.343, 20.465], [3.202, 8.122, 24.156], [4.952, 1.726, 24.58], [8.485, 10.097, 14.931], [9.13, 7.656, 17.046], [10.201, 1.4, 22.768], [3.343, 1.845, 14.788], [4.901, 5.15, 15.409], [4.953, 6.976, 24.58], [6.87, 4.149, 20.416], [6.701, 9.372, 22.572], [10.201, 4.123, 22.574], [8.475, 8.141, 20.398], [6.735, 9.246, 20.447], [5.561, 9.118, 17.246], [6.703, 8.121, 24.155], [1.411, 5.284, 20.984], [5.921, 0.424, 13.729], [4.948, 4.167, 24.529], [8.448, 4.168, 24.53], [6.436, 5.257, 10.763], [6.702, 1.399, 22.769], [6.294, 2.532, 19.45], [8.454, 6.976, 24.581], [4.952, 0.286, 23.056], [6.809, 5.506, 18.939], [1.53, 10.061, 20.809], [3.202, 4.122, 22.571], [2.959, 4.242, 20.157], [4.777, 1.247, 19.227], [1.451, 0.286, 23.053], [3.521, 2.412, 20.132], [4.952, 5.536, 23.056], [4.951, 9.416, 24.529], [8.45, 0.287, 23.056], [6.702, 4.121, 22.573], [6.852, 8.212, 15.808], [4.945, 6.641, 19.224], [1.45, 9.417, 24.527], [4.574, 7.284, 17.248], [8.483, 5.472, 20.911], [3.202, 9.371, 22.571], [10.202, 2.872, 24.156], [10.231, 3.218, 17.647], [1.451, 5.537, 23.056], [1.451, 6.976, 24.581], [8.675, 2.916, 20.288], [7.108, 0.954, 14.77], [2.512, 2.193, 13.19], [1.07, 8.509, 12.716], [8.179, 1.374, 19.184], [1.026, 3.381, 19.276], [7.666, 5.366, 15.423], [6.626, 7.989, 18.656], [3.065, 7.288, 19.722], [8.548, 8.285, 15.281], [8.522, 2.266, 17.639], [9.763, 0.445, 18.958], [1.612, 9.932, 17.112], [2.791, 0.555, 16.147], [3.71, 1.432, 17.441], [2.677, 3.73, 12.206], [0.611, 8.31, 17.271], [6.641, 2.724, 15.456], [0.905, 2.656, 13.902], [10.23, 4.101, 15.901], [6.398, 4.415, 14.866], [3.505, 7.328, 12.731], [3.032, 0.974, 11.936], [6.462, 0.255, 16.281], [3.611, 5.014, 18.351], [4.041, 9.816, 15.96], [0.201, 8.426, 15.283], [8.566, 7.432, 13.836], [4.219, 9.707, 18.724]]}, "run_times": ["melt and quench of 2 cells with the learned potential PET-MAD, 64 runs (172 atoms): 2,129 to 6,232 s each on 4 vCPUs (AMD EPYC, Intel Xeon).", "r²SCAN relaxation, 128 runs (172 atoms): 163 to 1,168 s each on 16 vCPUs (AMD EPYC, Intel Xeon).", "HSE06 single point, 4 runs (172 atoms): 788 to 1,011 s each on 16 vCPUs (AMD EPYC)."]}